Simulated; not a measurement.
{"material": "amorphous SiO₂/largely crystalline HfO₂ with an oxide layer of 75% Yb and 25% Ba", "family": "dipole layers between amorphous silica and largely crystalline hafnia", "design": {"dopant": "Ba", "codopant": "Yb", "share": 75}, "added_cations_1e14_per_cm2": {"Ba": 1.81, "Yb": 5.44}, "method": "Learned potentials made this structure. NEP89 quenched the two films, and PET-MAD relaxed them, and then, with every mass set to 25 u, melted the middle of the stack at 5000 K, held it at 3200 K for 4.5 ps, cooled it to 1400 K in 9 ps and then to 100 K, and relaxed it. r²SCAN in VASP at 420 eV (PAW, Γ point, dipole correction) then relaxed it for up to 12 steps, towards 0.12 eV/Å. Atoms tagged 0 stayed where the potentials put them, and those tagged 2 moved as one body. A threshold shift is the vacuum step of a blank, which is the same stack with a layer of HfO₂, less this stack's. The learned potential is poor for open 4f shells, so it melted Lu in place of Yb, and only the DFT relaxation tells the two apart. There Yb is trivalent, with its 4f electrons held in the core, so their levels are left out of the gap. Our DFT code has no PAW file of Eu, Gd or Yb with 4f in the core, so VASP calculated these cells. The undoped ones are our DFT code's.", "check_against_measurements": "This method missed its check: for six elements, differences between mean shifts were 0.32 V off, where 0.25 was allowed and predicting no change gives 0.44. That supports a large change's direction, and not its size. The other quantities are unchecked. No measured shift was compared for Ba. No measured shift was compared for Yb.", "limits": "There is no silicon channel, gate metal or fixed charge, and the layer was put at the interface by hand. The potentials have no explicit long-range electrostatics. PET-MAD's energies favour large dipoles more than r²SCAN's do, so it probably exaggerates differences between layers. The slab's free faces can set its gap. The melt's height is fixed by an assumed volume for each oxide, which the added thickness mostly repeats.", "note": "This is one small glass. Its step scatters from glass to glass by 0.6 to 1.2 V, depending on the layer, so only the mean of many is a prediction. A state's shares are of its weight inside VASP's PAW spheres, and another division would give other shares.", "zero_of_the_shifts": "The blank only adds HfO₂ to HfO₂, which should shift nothing, yet its vacuum step lies 0.26 ± 0.05 V from that of the stack with no layer, for an unknown cause. So the zero of these shifts is unsure by about that much, and those from the blank were mostly more negative than the measured ones.", "threshold_shift_of_all_cells_V": {"mean": -0.688, "standard_error": 0.084, "cells": 128, "mean_from_the_stack_with_no_layer": -0.423}, "r2SCAN": {"vacuum_step_hafnia_less_silica_eV": -2.873, "slab_gap_eV": 2.954, "highest_filled_state_shares": {"Si": 0.0, "O": 0.97, "Hf": 0.0, "Ba": 0.0, "Yb": 0.03}, "lowest_empty_state_shares": {"Si": 0.0, "O": 0.14, "Hf": 0.86, "Ba": 0.0, "Yb": 0.0}, "threshold_shift_V": 1.5, "largest_force_left_eV_per_angstrom": 0.203, "dopants": {"Ba": {"effective_coordination_number": 5.57, "oxygen_bond_angstrom": 2.7, "share_of_its_oxygens_on_Si": 0.58, "share_of_its_oxygens_on_Hf": 0.58}, "Yb": {"effective_coordination_number": 4.38, "oxygen_bond_angstrom": 2.147, "share_of_its_oxygens_on_Si": 0.6, "share_of_its_oxygens_on_Hf": 0.44}}, "Si_O_Si_bridges": 38, "oxygens_on_one_Si": 20, "O_O_bonds": 0}, "structure_from_the_learned_potentials": {"cell_angstrom": [10.5, 10.5, 29.0], "elements": "Si Si Si O Si O Si O O O O Si Si Si Si O O Si O Si Si O O Si O Si O O Si O O Si O Si O Si Si O Si Si Si O O O O O O O O Si O O O O Si O O O O O O O O O O O O O O O O O O Hf Hf O O O O O O O O O Hf O O O O O O O O Hf O O O Hf O Hf O O Hf O Hf Hf Hf O O O Hf O O Hf Hf O O Hf O O Hf Hf O O O Hf Hf O O Hf Hf O Hf O O O O Hf Hf O O Hf O O Ba O Yb Yb O Yb O O Yb Ba Yb O O O Yb O O O O", "tags": "1011110001110111010111011010011010000100011100000101010010010000010101112111121121112221222121112212112211222222221122221121211112112121121212211111111111111111111", "positions_angstrom": [[3.822, 4.473, 12.469], [4.583, 10.281, 6.05], [3.411, 7.189, 11.116], [4.53, 9.535, 13.157], [8.525, 7.916, 14.23], [9.075, 7.794, 10.461], [7.96, 3.932, 8.436], [3.571, 0.845, 5.292], [2.392, 4.998, 7.554], [1.368, 2.155, 13.135], [6.104, 6.781, 9.637], [8.855, 4.914, 13.453], [2.43, 1.911, 5.809], [0.638, 0.705, 13.457], [4.778, 2.425, 10.524], [2.827, 0.93, 9.749], [4.439, 0.126, 7.653], [1.089, 3.707, 13.561], [9.932, 1.533, 7.308], [7.671, 3.323, 11.279], [4.986, 9.78, 11.616], [4.194, 8.605, 10.772], [4.771, 2.489, 8.831], [7.271, 8.163, 16.787], [6.142, 3.206, 10.86], [3.667, 1.329, 8.455], [3.075, 6.498, 9.692], [2.744, 3.464, 5.381], [8.448, 7.494, 6.607], [10.232, 4.299, 12.888], [1.736, 10.235, 14.156], [3.612, 7.319, 6.337], [2.291, 4.642, 13.056], [7.721, 10.218, 5.869], [0.664, 5.128, 5.688], [2.115, 6.365, 8.386], [6.062, 6.389, 8.076], [8.467, 3.849, 9.98], [2.249, 4.91, 5.929], [8.604, 1.15, 8.162], [9.87, 1.815, 5.705], [4.284, 5.995, 11.931], [0.145, 0.16, 11.986], [0.681, 9.01, 9.443], [9.361, 3.34, 5.367], [0.924, 1.578, 5.24], [7.606, 2.42, 7.977], [9.434, 7.773, 7.885], [8.337, 8.736, 5.567], [10.211, 7.743, 9.283], [4.711, 6.505, 7.216], [3.669, 3.393, 11.211], [7.852, 10.403, 7.481], [6.549, 9.424, 11.208], [9.651, 4.77, 6.111], [9.295, 4.494, 7.684], [0.639, 6.408, 9.075], [6.132, 10.405, 5.523], [3.072, 6.178, 5.281], [0.813, 3.166, 17.642], [4.128, 8.732, 5.751], [7.008, 7.414, 7.301], [8.808, 6.131, 5.777], [6.715, 4.896, 8.065], [2.352, 7.602, 7.347], [7.323, 7.563, 15.268], [8.712, 0.802, 5.125], [8.495, 4.246, 14.868], [2.51, 1.845, 7.436], [9.153, 0.762, 9.627], [7.7, 4.588, 12.34], [8.087, 1.957, 12.018], [8.692, 1.712, 23.801], [2.321, 7.074, 19.898], [7.496, 3.664, 19.833], [9.838, 8.848, 20.239], [2.082, 9.056, 19.921], [8.662, 3.463, 21.847], [8.67, 7.679, 17.605], [9.939, 5.25, 20.287], [1.007, 8.698, 23.875], [4.602, 8.513, 20.26], [5.22, 1.455, 16.301], [5.829, 10.479, 18.912], [4.816, 5.2, 22.331], [8.695, 8.705, 23.811], [8.659, 10.452, 21.855], [5.984, 7.516, 17.485], [5.936, 3.454, 22.035], [3.446, 1.705, 23.813], [8.665, 6.962, 21.846], [2.419, 0.697, 18.61], [0.692, 6.957, 22.046], [6.545, 1.408, 17.616], [9.92, 0.954, 14.487], [2.088, 4.669, 19.56], [3.448, 8.696, 23.801], [7.406, 6.954, 23.427], [8.979, 3.634, 18.527], [10.072, 5.209, 22.332], [6.0, 3.217, 18.568], [8.224, 2.004, 16.535], [7.4, 3.458, 23.427], [3.413, 6.934, 21.853], [5.657, 6.998, 19.342], [0.598, 10.314, 19.194], [10.072, 8.704, 22.344], [3.406, 10.457, 21.856], [3.407, 3.445, 21.847], [3.446, 5.192, 23.807], [10.072, 1.706, 22.339], [1.005, 1.706, 23.87], [1.002, 5.206, 23.865], [7.403, 10.456, 23.435], [3.868, 10.404, 19.704], [0.685, 7.026, 18.698], [0.684, 3.456, 22.049], [2.157, 10.452, 23.445], [6.256, 8.702, 23.859], [0.685, 10.453, 22.061], [8.982, 7.021, 19.586], [3.996, 3.61, 19.384], [6.251, 5.205, 23.856], [0.138, 1.659, 20.205], [8.692, 5.213, 23.798], [9.67, 3.701, 16.465], [0.277, 7.604, 16.698], [10.323, 5.581, 16.712], [3.551, 6.684, 18.493], [2.155, 6.948, 23.438], [7.779, 10.232, 19.943], [2.007, 7.181, 15.83], [4.815, 1.706, 22.337], [7.267, 8.256, 19.868], [6.253, 1.711, 23.86], [7.455, 1.702, 20.1], [7.311, 9.794, 16.646], [4.824, 8.7, 22.334], [0.342, 3.542, 19.527], [5.931, 10.455, 22.051], [4.373, 1.784, 20.248], [2.156, 3.452, 23.436], [5.938, 6.95, 22.036], [4.901, 5.19, 20.225], [6.435, 2.308, 14.185], [0.537, 9.608, 17.291], [0.844, 0.396, 9.983], [9.284, 0.044, 16.293], [4.729, 3.884, 13.627], [2.814, 8.485, 13.956], [3.541, 3.751, 17.495], [4.94, 0.919, 11.234], [8.473, 10.429, 11.564], [2.697, 1.685, 16.108], [2.128, 5.252, 17.196], [8.855, 6.534, 13.423], [9.064, 0.181, 18.544], [8.147, 8.938, 13.083], [7.226, 7.366, 11.222], [2.289, 7.619, 12.201], [7.349, 5.744, 19.53], [9.735, 8.482, 15.161], [0.922, 3.686, 15.185]]}, "structure_after_r2SCAN": {"cell_angstrom": [10.5, 10.5, 29.0], "elements": "Si Si Si O Si O Si O O O O Si Si Si Si O O Si O Si Si O O Si O Si O O Si O O Si O Si O Si Si O Si Si Si O O O O O O O O Si O O O O Si O O O O O O O O O O O O O O O O O O Hf Hf O O O O O O O O O Hf O O O O O O O O Hf O O O Hf O Hf O O Hf O Hf Hf Hf O O O Hf O O Hf Hf O O Hf O O Hf Hf O O O Hf Hf O O Hf Hf O Hf O O O O Hf Hf O O Hf O O Ba O Yb Yb O Yb O O Yb Ba Yb O O O Yb O O O O", "tags": "1011110001110111010111011010011010000100011100000101010010010000010101112111121121112221222121112212112211222222221122221121211112112121121212211111111111111111111", "positions_angstrom": [[3.906, 4.718, 12.372], [4.583, 10.281, 6.05], [3.535, 7.384, 11.02], [4.694, 9.712, 13.065], [8.863, 8.215, 14.152], [8.975, 7.41, 10.431], [7.96, 3.932, 8.436], [3.571, 0.845, 5.292], [2.392, 4.998, 7.554], [1.603, 2.456, 13.032], [6.03, 6.8, 9.618], [9.086, 5.242, 13.335], [2.43, 1.911, 5.809], [0.852, 1.018, 13.337], [4.858, 2.605, 10.492], [2.842, 0.85, 9.732], [4.439, 0.126, 7.653], [1.229, 3.996, 13.39], [9.932, 1.533, 7.308], [7.718, 3.608, 11.3], [5.129, 9.981, 11.524], [4.409, 8.752, 10.674], [4.771, 2.489, 8.831], [7.622, 8.577, 16.69], [6.195, 3.445, 10.854], [3.667, 1.329, 8.455], [3.093, 6.62, 9.67], [2.744, 3.464, 5.381], [8.448, 7.494, 6.607], [10.336, 4.461, 12.692], [1.973, 10.568, 14.026], [3.612, 7.319, 6.337], [2.362, 4.992, 12.859], [7.721, 10.218, 5.869], [0.664, 5.128, 5.688], [2.115, 6.365, 8.386], [6.062, 6.389, 8.076], [8.52, 3.939, 9.964], [2.249, 4.91, 5.929], [8.604, 1.15, 8.162], [9.87, 1.815, 5.705], [4.437, 6.222, 11.864], [0.242, 0.471, 11.921], [0.507, 8.928, 9.633], [9.361, 3.34, 5.367], [0.924, 1.578, 5.24], [7.606, 2.42, 7.977], [9.434, 7.773, 7.885], [8.337, 8.736, 5.567], [10.137, 7.606, 9.321], [4.711, 6.505, 7.216], [3.753, 3.597, 11.154], [7.852, 10.403, 7.481], [6.703, 9.654, 11.151], [9.651, 4.77, 6.111], [9.295, 4.494, 7.684], [0.647, 6.344, 9.068], [6.132, 10.405, 5.523], [3.072, 6.178, 5.281], [1.182, 3.672, 17.518], [4.128, 8.732, 5.751], [7.008, 7.414, 7.301], [8.808, 6.131, 5.777], [6.715, 4.896, 8.065], [2.352, 7.602, 7.347], [7.691, 7.85, 15.232], [8.712, 0.802, 5.125], [8.758, 4.638, 14.8], [2.51, 1.845, 7.436], [9.138, 0.815, 9.644], [7.812, 4.948, 12.31], [8.119, 2.294, 12.135], [9.091, 2.212, 23.664], [2.659, 7.561, 19.788], [7.863, 4.163, 19.74], [10.242, 9.322, 20.128], [2.466, 9.543, 19.815], [9.06, 3.963, 21.709], [9.026, 8.143, 17.532], [10.344, 5.75, 20.17], [1.406, 9.198, 23.737], [4.998, 9.03, 20.157], [5.522, 1.912, 16.33], [6.218, 10.941, 18.837], [5.215, 5.7, 22.193], [9.094, 9.204, 23.673], [9.058, 10.952, 21.717], [6.346, 7.972, 17.443], [6.335, 3.954, 21.897], [3.845, 2.205, 23.676], [9.064, 7.462, 21.708], [2.78, 1.145, 18.457], [1.09, 7.457, 21.908], [6.902, 1.9, 17.578], [10.171, 1.318, 14.398], [2.466, 5.124, 19.434], [3.846, 9.196, 23.664], [7.804, 7.454, 23.29], [9.344, 4.108, 18.455], [10.471, 5.708, 22.195], [6.378, 3.731, 18.465], [8.56, 2.444, 16.495], [7.799, 3.958, 23.29], [3.812, 7.434, 21.716], [6.04, 7.485, 19.286], [0.976, 10.777, 19.054], [10.471, 9.203, 22.206], [3.805, 10.957, 21.719], [3.806, 3.945, 21.71], [3.844, 5.691, 23.67], [10.471, 2.206, 22.202], [1.404, 2.206, 23.732], [1.401, 5.706, 23.728], [7.802, 10.956, 23.298], [4.234, 10.889, 19.566], [1.051, 7.499, 18.593], [1.083, 3.956, 21.911], [2.556, 10.952, 23.307], [6.655, 9.201, 23.721], [1.084, 10.953, 21.924], [9.363, 7.505, 19.482], [4.384, 4.099, 19.236], [6.65, 5.705, 23.719], [0.529, 2.147, 20.083], [9.091, 5.712, 23.66], [9.976, 4.161, 16.36], [0.584, 8.036, 16.603], [10.641, 6.026, 16.639], [3.919, 7.17, 18.436], [2.554, 7.448, 23.3], [8.142, 10.715, 19.839], [2.298, 7.556, 15.756], [5.214, 2.205, 22.199], [7.649, 8.744, 19.79], [6.652, 2.211, 23.722], [7.8, 2.196, 19.977], [7.645, 10.197, 16.511], [5.222, 9.2, 22.197], [0.709, 4.02, 19.39], [6.33, 10.955, 21.913], [4.728, 2.27, 20.111], [2.555, 3.952, 23.298], [6.336, 7.45, 21.899], [5.291, 5.661, 20.115], [6.692, 2.943, 14.293], [0.862, 10.033, 17.191], [0.847, 0.364, 9.867], [9.599, 0.458, 16.205], [4.715, 4.136, 13.616], [2.965, 8.749, 13.827], [3.909, 4.236, 17.366], [5.025, 1.109, 11.181], [8.524, 10.781, 11.65], [3.023, 2.149, 15.87], [2.455, 5.698, 17.113], [9.303, 6.828, 13.431], [9.426, 0.654, 18.456], [8.373, 9.205, 13.034], [7.108, 7.484, 11.149], [2.422, 7.891, 12.076], [7.736, 6.232, 19.436], [10.052, 8.873, 15.071], [1.076, 4.048, 15.02]]}, "run_times": ["melt and quench of 2 cells with the learned potential PET-MAD, 64 runs (163 atoms): 3,443 to 9,035 s each on 4 vCPUs (AMD EPYC, Intel Xeon).", "r²SCAN relaxation in VASP, 128 runs (163 atoms): 1,469 to 5,126 s each on 16 vCPUs (AMD EPYC, Intel Xeon).", "HSE06 single point in VASP, 4 runs (163 atoms): 1,320 to 2,649 s each on 16 vCPUs (AMD EPYC, Intel Xeon)."]}